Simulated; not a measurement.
{"formula": "K3U2VTe6", "space_group": "C2/m", "property": "refractive index and optical absorption", "method": {"name": "r²SCAN+rVV10 by independent particles, moved to HSE06's gap, without excitons, local fields, phonons or spin–orbit coupling", "program": "dft", "known_error": "We have no test on magnets, and in our tests on 54 other crystals with direct gaps over 1.2 eV, it missed the refractive index measured below the gap by 3% on average."}, "notes": ["Spin–orbit coupling, which is left out, splits a partly filled f shell, and may change the gap and this spectrum markedly.", "HSE06 can open a false gap in a magnetic chalcogenide, pnictide or intermetallic compound of V, Cr, Fe, Co or Ni that is really a metal, or make a real gap far too wide: in one of our tests three times the measured one.", "The onsets share the error of HSE06's gap. We have no test on such magnets, and in our tests on four magnetic dioxides of actinides HSE06 missed the measured gap by 0.3 eV on average.", "Coordinates of k are in the reciprocal axes of the conventional cell.", "The remaining notes are on the crystal's structure and ground state.", "A partly filled 5f shell has several states in r²SCAN, and a calculation can end in one that is up to 0.1 eV per atom above the lowest, with another gap and another ranking of the magnetic orders.", "The ground state's moments on uranium are the spins alone, without the orbital moments that spin–orbit coupling brings. The real moments on uranium, and their order, may be quite different, or they may vanish.", "r²SCAN+rVV10 can choose the wrong magnetic order, or give one to a crystal that really has none."], "caution": "Some of these results are doubtful; see the notes after them.", "structure": {"cell": {"a": 7.725, "b": 13.135, "c": 8.504, "beta": 107.42}, "sites": [["K", "2a", 0, 0, 0], ["K", "4g", 0, 0.3284, 0], ["U", "4h", 0, 0.1674, 0.5], ["V", "2d", 0, 0.5, 0.5], ["Te", "4i", 0.2517, 0, 0.7071], ["Te", "8j", 0.2264, 0.342, 0.708]], "relaxed_in": "r²SCAN+rVV10", "starting_structure": "a calculated one from the Alexandria database"}, "values": {"refractive_index_at_long_wavelengths": 3.04, "electronic_permittivity": 9.53, "refractive_index_at_589_nm": 2.67, "refractive_index_at_589_nm_by_polarisation": {"perpendicular to the ab plane": 2.56, "along b": 2.62, "along a": 2.82}, "birefringence_at_long_wavelengths": 1.342, "birefringence_at_589_nm": 0.267, "abbe_number": null, "onset_of_direct_absorption_at_1_per_μm_eV": 0.62, "onset_above_band_gap_eV": 0.02, "onset_of_direct_absorption_at_10_per_μm_eV": 0.81, "direct_absorption_at_589_nm_per_μm": 8.8, "efficiency_of_an_ideal_solar_cell_0.5_μm_thick_by_direct_absorption_percent": 18.8}, "ground_state": {"method": "r²SCAN+rVV10", "program": "dft", "energy_above_hull_meV_per_atom": 11, "magnetic_order": "ferromagnetic", "kind_of_order_is_decided_in_this_method": false}, "notes_on_the_results": {"notes": ["Every transition is moved up by 0.39 eV, which makes the least direct gap 0.62 eV, as in HSE06. That is also its band gap, to within 0.02 eV.", "The transition across r²SCAN+rVV10's least direct gap, at the zone-boundary point k = (0, 1, 0.5), is weak: its Kane energy 2|p|²/m is 0.14 eV, as a mean over polarisations. The first transition at that point whose mean Kane energy is 1 eV or more lies 2.85 eV higher.", "Some polarisation reaches 1 per μm at 0.62 eV, and at 1.46 eV all of them do, a spread of 0.84 eV. The first polarisation lies along b and the last perpendicular to the ab plane, 90° apart.", "Up to 8 eV, the mean ε₂, smoothed by 0.1 eV, has peaks of 7.2 at 0.8 eV, 2.3 at 1.5 eV, 7.2 at 3.9 eV and 7.7 at 7.0 eV.", "Light of 589 nm lies above the direct gap, so the index there is the real part of a complex one, which we haven't tested and which can change fast with the wavelength. The mean index rises by 0.0637 from 656 to 486 nm, for an Abbe number of 26.1, which doesn't count, since the crystal absorbs at or near those wavelengths.", "The mean indices, the absorption, its onsets and the efficiency are from n and k averaged over the three principal polarisations, whose permittivities are the eigenvalues of the complex tensor. The electronic permittivity is the mean of those eigenvalues in the static limit, and so needn't be the mean index squared. At 589 nm the three polarisations have indices of 2.56, 2.62 and 2.82, and coefficients 4πk/λ of 4.0, 7.1 and 15 per μm. The onsets that are given for single polarisations are for linear ones, which needn't be these. Where the polarisations differ much, a real film or powder can be far from their mean, depending on its grains' size and orientation.", "Sunlight (AM1.5G) offers 62.1 mA/cm² above the band gap of 0.60 eV, of which a film 500 nm thick on a mirror, with no reflection at its front, absorbs 61.2. With only the radiative loss of a perfect absorber with that gap, a film's efficiency would be 18.8%. That is as uncertain as the absorption near the edge.", "The shift exceeds the gap that it corrects, so the strength of the absorption near the edge is uncertain. Where that absorption is strong, the index is uncertain too, even at long wavelengths. In a magnet one shift for all transitions is crude, and those within an ion's own shell, which colour many such crystals, are missing. With uranium, spin–orbit coupling could move the edge, and no value from this spectrum is corrected for that. If p, d or f levels of uranium and Te form a band edge, spin–orbit coupling mixes them, which can brighten a weak or forbidden transition, though not one that parity forbids, and can shrink the spread between polarisations. r²SCAN+rVV10 misplaces the f levels of uranium, so the transitions from or to them are unreliable.", "The remaining notes are on the crystal's structure and ground state.", "The magnetic order is undecided, since the lowest states are too close to rank with confidence.", "Calculated moments can open a gap as narrow as this crystal's in one that is really a metal, as r²SCAN's do in TaSe₂, though a real gap may also be wider.", "A run with spin–orbit coupling can settle in several states, so it was started both afresh and from the saved density of a run without the coupling. The start from the density gives the values with the coupling, since it ended 21 meV per uranium atom below the fresh start, which had a gap of 0.19 eV. These starts can't rule out a still lower state. Each run that read the density was on the DFT code, and its time includes a repeat of the run that saved it."]}, "run_times": {"this_property": ["HSE06 single point with band energies, 3 runs (12 atoms, 3×3×3 k-mesh, spin-polarised): from 13 min to 24 min (both of those: bands at 7 k-points) on 16 vCPUs (Intel Xeon), summing to 57 min.", "PBEsol+U single point, 2 runs (12 atoms, 8 k-points, spin-polarised): 18 s to 3.4 min each on 4 vCPUs (Intel Xeon).", "PBEsol+U search for the lowest filling of the orbitals (12 atoms, 8 k-points, spin-polarised, light settings): 3.0 min on 4 vCPUs (Intel Xeon).", "r²SCAN+rVV10 single point with independent-particle optics, 2 runs (12 atoms, 100 k-points, spin-polarised): 4.9 min (1 k-point for the optics, 46 empty bands) and 10 min (100 empty bands, k·p interpolation between the k-points) on 16 vCPUs (AMD EPYC).", "Together these used 20 vCPU-hours."]}}